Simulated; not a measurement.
{"formula": "Ba3MnTa2O9", "space_group": "P-3m1", "property": "relaxed structure and formation energy", "method": {"name": "r²SCAN+U (U = 1.7 eV on Mn)", "program": "dft", "known_error": "On oxides and halides with a U in our tests, it missed measured formation enthalpies by 0.03 eV per atom and volumes by 1% on average. Its competing phases and elements may have used any of our builds. Put on one zero, their energies agreed within 0.13 meV per atom in nine of ten, but about one magnetic run in fifty ended in another state."}, "notes": ["A learned potential took the relaxation's first steps, and DFT finished it. No distortion of lower symmetry was looked for, except any that an order of spins or orbitals brings, so the crystal may be unstable against one.", "The values with spin–orbit coupling rest on a further run, with no atom moved and the spins started along c. All the others leave it out.", "The hull is built from a list of measured and predicted phases of these elements, in the same method. Most of those were relaxed by a learned potential and then loosely by DFT, which in a few left the potential's cell as it was.", "The energies of the metals with a U, and of O₂, F₂ and Cl₂, each have a shift that is fitted to measured formation enthalpies.", "A label such as Ba1 counts that element's sites, in the structure's order.", "The formation energy is relative to bcc Ba, Mn's fitted energy, bcc Ta and O₂'s fitted energy.", "Our list of phases has no other structure of this formula, so none was compared.", "The relaxed crystal is itself among the listed phases, one from the Materials Project.", "Its gap is called direct or indirect in the zone of the magnetic cell, which is twice as large as the crystal's primitive cell and folds its bands.", "In our tests on oxides of divalent Mn or Ni, the gap in r²SCAN with a U was mostly too narrow, by up to 1.8 eV.", "r²SCAN+U can choose the wrong magnetic order, or give one to a crystal that really has none."], "structure": {"cell": {"a": 5.827, "c": 7.175}, "sites": [["Ba", "1a", 0, 0, 0], ["Ba", "2d", "1/3", "2/3", 0.3375], ["Mn", "1b", 0, 0, 0.5], ["Ta", "2d", "1/3", "2/3", 0.8272], ["O", "3e", 0.5, 0, 0], ["O", "6i", 0.1741, 0.8259, 0.68]], "relaxed_in": "r²SCAN+U (U = 1.7 eV on Mn)", "before_relaxation": {"source": "a calculated one from the Materials Project", "space_group": "P-3m1", "cell": {"a": 5.886, "c": 7.247}, "sites": [["Ba", "1a", 0, 0, 0], ["Ba", "2d", "1/3", "2/3", 0.3365], ["Mn", "1b", 0, 0, 0.5], ["Ta", "2d", "1/3", "2/3", 0.8271], ["O", "3e", 0.5, 0, 0], ["O", "6i", 0.1742, 0.8258, 0.6799]]}}, "values": {"formation_energy_eV_per_atom": -3.257, "energy_above_hull_meV_per_atom": 0, "band_gap_eV": 2.6, "gap_is_direct": false, "least_direct_gap_eV": 2.7, "density_g_per_cm3": 7.66, "volume_Å3_per_atom": 14.06, "magnetic_order": "antiferromagnetic", "kind_of_order_is_decided_in_this_method": true, "net_moment_μB_per_formula_unit": 0.0, "formation_energy_with_spin_orbit_eV_per_atom": -3.255, "band_gap_with_spin_orbit_eV": 2.52, "dimensions_of_bonding": 3, "is_polar": false, "nearest_neighbours_Å": {"Ta–O": 1.92, "Mn–O": 2.18, "Ba–O": 2.89}, "neighbours": {"Ba1": "12 O (6 at 2.89 and 6 at 2.91 Å) [BaO₁₂ cuboctahedron]", "Ba2": "12 O (6 at 2.92, 3 at 2.94 and 3 at 2.95 Å) [BaO₁₂ cuboctahedron]", "Mn": "6 O at 2.18 Å [MnO₆ octahedron]", "Ta": "6 O (3 at 1.92 and 3 at 2.09 Å) [TaO₆ octahedron]", "O1": "2 Ta at 2.09 Å (180° apart) and 4 Ba (2 at 2.91 and 2 at 2.95 Å)", "O2": "1 Ta at 1.92 Å, 1 Mn at 2.18 Å (Ta–O–Mn 177°) and 4 Ba (1 at 2.89, 2 at 2.92 and 1 at 2.94 Å)"}, "shortest_distances_of_other_pairs_Å": {"Ba–Ta": 3.51, "Ba–Mn": 3.56}, "lowest_mixture_of_other_formulas": [{"formula": "Ba5Ta4O15", "space_group": "P-3m1", "share_of_atoms": 0.8, "formation_energy_eV_per_atom": -3.408, "structure_is_from": "the Materials Project"}, {"formula": "BaMn2O3", "space_group": "Immm", "share_of_atoms": 0.2, "formation_energy_eV_per_atom": -2.311, "structure_is_from": "the Materials Project"}], "energy_above_that_mixture_meV_per_atom": -69}, "measured": ["Measured: density 7.709 g/cm³ (hexagonal perovskite, ceramic, X-ray density).", "Measured: density 7.709 g/cm³ (perovskite, theoretical density from lattice constants)."], "notes_on_the_results": {"notes": ["Through its 12 O, Ba1 shares faces with 6 Ba, 2 Mn and 6 Ta, and corners with 12 Ba. Through its 12 O, Ba2 shares faces with 6 Ba, 3 Mn and 5 Ta, and corners with 12 Ba. Through its 6 O, Mn shares faces with 8 Ba, and corners with 6 Ta. Through its 6 O, Ta shares faces with 8 Ba, and corners with 3 Mn and 3 Ta (Ta–O–Ta 180°).", "Occupations of the d shells' natural orbitals, out of 1 for each spin, with U = 1.7 eV on Mn: Mn, majority 0.99 × 5 and minority 0.09 × 2, 0.03 × 3."]}, "run_times": {"relaxation_and_ground_state": ["The learned potential PET-OMat, first guess at the structure, which DFT may not use (15 atoms): 8 s on 4 vCPUs (AMD EPYC).", "r²SCAN+U single point, 7 runs (spin-polarised): from 10 s (15 atoms, 36 k-points, light settings) to 1.8 min (30 atoms, 144 k-points) on 4 vCPUs (AMD EPYC), summing to 4.0 min.", "r²SCAN+U single point, 2 runs (spin-polarised): 8 s (30 atoms, 24 k-points, light settings) and 9 s (15 atoms, 243 k-points) on 16 vCPUs (AMD EPYC).", "r²SCAN+U relaxation (15 atoms, 4×4×4 k-mesh, spin-polarised, 5 steps): 9 s on 16 vCPUs (AMD EPYC).", "r²SCAN+U single point with band energies (30 atoms, 144 k-points, bands at 72 k-points, spin-polarised): 42 s on 16 vCPUs (AMD EPYC).", "r²SCAN+U single point with band energies (30 atoms, 144 k-points, bands at 28 k-points, spin-polarised): 4 s on one H100 GPU.", "r²SCAN+U single point with band energies, 2 runs (30 atoms, spin-polarised): 25 s (18 k-points, bands at 13 k-points) and 2.6 min (144 k-points, bands at 20 k-points) on 4 vCPUs.", "r²SCAN+U+SOC single point with band energies (30 atoms, 18 k-points, bands at 13 k-points): 11 min on 4 vCPUs (Intel Xeon 6975P-C).", "Together these used 89 vCPU-minutes and 4 s of an H100."]}}